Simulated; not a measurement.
{"formula": "CaLa2PtO6", "space_group": "P2_1/c", "property": "refractive index and optical absorption", "method": {"name": "r²SCAN by independent particles, moved to HSE06's gap, without excitons, local fields, phonons or spin–orbit coupling", "program": "dft", "known_error": "In our tests on 54 crystals with direct gaps over 1.2 eV, it missed the refractive index measured below the gap by 3% on average, while Abbe numbers were about a quarter too high, and absorption near the edge was often only half the measured."}, "notes": ["If p, d or f levels of Pt form a band edge, spin–orbit coupling mixes them, which can brighten a weak or forbidden transition, though not one that parity forbids, and can shrink the spread between polarisations. r²SCAN misplaces the f levels of La, so the transitions from or to them are unreliable.", "If this gap lies between the filled and the empty d levels of Pt, excitations within that shell can absorb light far below it.", "The onsets share the error of HSE06's gap. We have no test on such crystals, and in our tests on nine compounds of Pd, Pt or Ir without moments, none an oxide, fluoride or chloride, HSE06 missed the measured gap by 0.3 eV on average, either way.", "Coordinates of k are in the reciprocal axes of the conventional cell.", "The remaining notes are on the crystal's structure and ground state.", "In our tests on compounds of Rh, Ir, Pd, Pt or Au with oxygen or a halogen, the gap in r²SCAN was typically 30 to 50% narrower than HSE06's, which may itself be too wide."], "caution": "Some of these results are doubtful; see the notes after them.", "values": {"refractive_index_at_long_wavelengths": 2.14, "electronic_permittivity": 4.56, "refractive_index_at_589_nm": 2.19, "refractive_index_at_589_nm_by_polarisation": {"at 51° from c": 2.17, "at 16° from a": 2.19, "along b": 2.21}, "birefringence_at_long_wavelengths": 0.034, "birefringence_at_589_nm": 0.037, "abbe_number": 31, "onset_of_direct_absorption_at_1_per_μm_eV": 4.2, "onset_above_band_gap_eV": 0.13, "onset_of_direct_absorption_at_10_per_μm_eV": 4.69, "direct_absorption_at_589_nm_per_μm": 0, "efficiency_of_an_ideal_solar_cell_0.5_μm_thick_by_direct_absorption_percent": 0.0}, "structure": {"cell": {"a": 5.689, "b": 5.939, "c": 9.909, "beta": 124.52}, "sites": [["Ca", "2a", 0, 0, 0], ["La", "4e", 0.266, 0.0572, 0.7491], ["Pt", "2d", 0.5, 0, 0.5], ["O", "4e", 0.1575, 0.0417, 0.2663], ["O", "4e", 0.2646, 0.6872, 0.0532], ["O", "4e", 0.3801, 0.2154, 0.0605]], "relaxed_in": "r²SCAN", "starting_structure": "a calculated one from the Alexandria database"}, "ground_state": {"method": "r²SCAN", "program": "dft", "energy_above_hull_meV_per_atom": 0, "magnetic_order": "none"}, "notes_on_the_results": {"notes": ["Every transition is moved up by 1.31 eV, which makes the least direct gap 4.07 eV, as in HSE06. That is also its band gap.", "The transition across r²SCAN's least direct gap, at the zone-boundary point k = (0.5, 0.5, −0.5), is forbidden or nearly so: its Kane energy 2|p|²/m is under 0.01 eV. The first transition at that point whose mean Kane energy is 1 eV or more lies 1.75 eV higher.", "Some polarisation reaches 1 per μm at 4.15 eV, and at 4.34 eV all of them do, a spread of 0.19 eV. The first polarisation lies nearly perpendicular to the ab plane and the last at 9° from a, 85° apart.", "Up to 11 eV, the mean ε₂, smoothed, has peaks of 1.0 at 4.7 eV, 6.0 at 6.3 eV, 9.2 at 7.8 eV and 5.3 at 9.3 eV.", "Spin–orbit coupling, which is left out, narrows the least direct gap by 0.09 eV, and may move the onsets by as much."]}, "run_times": {"this_property": ["HSE06 single point with band energies (20 atoms, 36 k-points, bands at 7 k-points): 37 s on 16 vCPUs (AMD EPYC).", "r²SCAN single point with independent-particle optics, 2 runs (20 atoms, 75 k-points): 51 s (1 k-point for the optics, 100 empty bands) and 18 min (128 empty bands) on 4 vCPUs (AMD EPYC).", "Together these used 86 vCPU-minutes."]}}